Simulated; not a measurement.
{"series": "Reduction of Ti(IV) with 2 × chloride, at a net charge of q, to Ti(III), with a proton for each electron", "what_changes": "the net charge q, by protons", "about": "These values are gathered from the members' own records, and the series may have further members that aren't given here. A pair of members is compared in the methods that have both. The methods disagree on it if two put it in opposite orders, each by more than any stated margin, and it's otherwise too close to tell if one is within that margin. Signs are counted likewise. A percentage is null where the mean size is within the margin. Agreement between methods doesn't show that they're right.", "quantities": [{"quantity": "standard potential against the hydrogen electrode, in V, with 12 outer waters", "methods_and_checks": ["Single points in def2-TZVPD and SMD water, with any CCSD(T) in a local approximation (DLPNO) and near its basis limit, on B3LYP-D4's structures and vibrations of the lowest forms that a learned potential proposed, at 25 °C. Any CCSD(T) has ωB97M-V's outer waters. All methods share their arrangements, which scatter by about 6 kJ/mol a solute, so small differences between members may be chance. Against 76 potentials that were measured, or follow from measured constants, ωB97M-V's values with 12 outer waters were 0.20 V off on average (34% of their mean size), with a mean error of +0.12. The other methods' average misses were: PBE0-D3(BJ) 0.19, r²SCAN-D4 0.31, CCSD(T) 0.08 (on 12). Between like-charged cases that differ only in the ion or the ligand, the 104 changes were off by 35% of their measured mean size, and 96% of the 83 of 0.2 V or more had the right sign. Within one oxidation state, the 46 changes were off by 14% of their measured mean size, and 100% of the 35 of 0.2 V or more had the right sign. The check of ωB97M-V, whose marks were 0.3 V, 50% and 85%, was passed."], "members": [{"member": "q = 0", "note": "[TiOCl₂(H₂O)₃] + H⁺ + e⁻ ⇌ [TiCl₂(OH)(H₂O)₃]. Its record lists a doubt.", "ωB97M-V": 0.29, "PBE0-D3(BJ)": 0.13, "r²SCAN-D4": -0.34}, {"member": "q = −1", "note": "[TiOCl₂(OH)(H₂O)₂]⁻ + H⁺ + e⁻ ⇌ [TiCl₂(OH)₂(H₂O)₂]⁻.", "ωB97M-V": 0.02, "PBE0-D3(BJ)": -0.11, "r²SCAN-D4": -0.6}, {"member": "q = −2", "note": "[TiOCl₂(OH)₂(H₂O)]²⁻ + H⁺ + e⁻ ⇌ [TiCl₂(OH)₃(H₂O)]²⁻. Its record lists a doubt.", "ωB97M-V": -0.15, "PBE0-D3(BJ)": -0.33, "r²SCAN-D4": -0.78}], "agreement": {"margin": 0.05, "all methods": {"on_each_member's_sign": {"agree": 1, "disagree": 1, "too_close_to_tell": 1}, "on_each_pair's_order": {"agree": 3, "disagree": 0}}, "PBE0-D3(BJ) against ωB97M-V": {"on_each_member's_sign": {"agree": 2, "disagree": 0, "too_close_to_tell": 1}, "on_each_pair's_order": {"agree": 3, "disagree": 0}, "mean_difference": -0.157, "mean_absolute_difference_as_percent_of_the_mean_size": 102.2, "mean_absolute_difference_in_changes_between_members_as_percent_of_their_mean_size": 11.4}, "r²SCAN-D4 against ωB97M-V": {"on_each_member's_sign": {"agree": 1, "disagree": 1, "too_close_to_tell": 1}, "on_each_pair's_order": {"agree": 3, "disagree": 0}, "mean_difference": -0.627, "mean_absolute_difference_as_percent_of_the_mean_size": 408.7, "mean_absolute_difference_in_changes_between_members_as_percent_of_their_mean_size": 2.3}}}, {"quantity": "standard potential against the hydrogen electrode, in V, with no outer waters", "methods_and_checks": ["Single points in def2-TZVPD and SMD water, with any CCSD(T) in a local approximation (DLPNO) and near its basis limit, on B3LYP-D4's structures and vibrations of the lowest forms that a learned potential proposed, at 25 °C. Each species' form was chosen by ωB97M-V, allowing for outer waters, and so needn't be its lowest without them, or in another method. Against 76 potentials that were measured, or follow from measured constants, ωB97M-V's values with no outer waters were 0.47 V off on average (83% of their mean size), with a mean error of +0.43. The other methods' average misses were: PBE0-D3(BJ) 0.36, r²SCAN-D4 0.27, LC-ωPBE-D3(BJ) 0.44, CCSD(T) 0.29 (on 12). Between like-charged cases that differ only in the ion or the ligand, the 104 changes were off by 29% of their measured mean size, and 99% of the 83 of 0.2 V or more had the right sign. Within one oxidation state, the 46 changes were off by 18% of their measured mean size, and 100% of the 35 of 0.2 V or more had the right sign. The check of ωB97M-V, whose marks were 0.3 V, 50% and 85%, was missed."], "members": [{"member": "q = 0", "note": "[TiOCl₂(H₂O)₃] + H⁺ + e⁻ ⇌ [TiCl₂(OH)(H₂O)₃]. Its record lists a doubt.", "ωB97M-V": 0.28, "PBE0-D3(BJ)": 0.14, "r²SCAN-D4": -0.33, "LC-ωPBE-D3(BJ)": 0.32}, {"member": "q = −1", "note": "[TiOCl₂(OH)(H₂O)₂]⁻ + H⁺ + e⁻ ⇌ [TiCl₂(OH)₂(H₂O)₂]⁻.", "ωB97M-V": -0.08, "PBE0-D3(BJ)": -0.23, "r²SCAN-D4": -0.7, "LC-ωPBE-D3(BJ)": -0.05}, {"member": "q = −2", "note": "[TiOCl₂(OH)₂]²⁻ + H₂O + H⁺ + e⁻ ⇌ [TiCl₂(OH)₃(H₂O)]²⁻. Its record lists a doubt.", "ωB97M-V": -0.37, "PBE0-D3(BJ)": -0.55, "r²SCAN-D4": -0.96, "LC-ωPBE-D3(BJ)": -0.36}], "agreement": {"margin": 0.05, "all methods": {"on_each_member's_sign": {"agree": 1, "disagree": 1, "too_close_to_tell": 1}, "on_each_pair's_order": {"agree": 3, "disagree": 0}}, "PBE0-D3(BJ) against ωB97M-V": {"on_each_member's_sign": {"agree": 3, "disagree": 0}, "on_each_pair's_order": {"agree": 3, "disagree": 0}, "mean_difference": -0.157, "mean_absolute_difference_as_percent_of_the_mean_size": 64.4, "mean_absolute_difference_in_changes_between_members_as_percent_of_their_mean_size": 6.2}, "r²SCAN-D4 against ωB97M-V": {"on_each_member's_sign": {"agree": 2, "disagree": 1}, "on_each_pair's_order": {"agree": 3, "disagree": 0}, "mean_difference": -0.607, "mean_absolute_difference_as_percent_of_the_mean_size": 249.3, "mean_absolute_difference_in_changes_between_members_as_percent_of_their_mean_size": 4.6}, "LC-ωPBE-D3(BJ) against ωB97M-V": {"on_each_member's_sign": {"agree": 2, "disagree": 0, "too_close_to_tell": 1}, "on_each_pair's_order": {"agree": 3, "disagree": 0}, "mean_difference": 0.0267, "mean_absolute_difference_as_percent_of_the_mean_size": 11.0, "mean_absolute_difference_in_changes_between_members_as_percent_of_their_mean_size": 4.6}}}]}